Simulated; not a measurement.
{"material": "Hf0.5Zr0.5O2 with N on 3.12% of the anion sites and compensating vacancies on 1.56% of the O sites, as a (111) film at 0% biaxial strain", "series": ["Fluorite oxides with 2 N on anion sites and 1 anion vacancy, in a cell of 32 formula units, as a (111) film at 0% strain: the host changes", "Hf0.5Zr0.5O2 with 2 N on anion sites and 1 anion vacancy, in a cell of 32 formula units, as a (111) film: the strain changes"], "method": "Plane-wave PAW DFT in our DFT code, with static nuclei, in a neutral periodic cell of 32 formula units, Hf16Zr16O61N2. Structures were searched with the learned potential PET-MAD, which also proposed the steps, and relaxed on r²SCAN+rVV10's forces at the k-point (¼, ¼, ¼). Values in r²SCAN, PBEsol and LDA are each relaxed again in that functional, on its own lattice, and HSE06's are single points on the r²SCAN+rVV10 structures. Energies, gaps and charges are taken on four k-points that include Γ, after a search for lower electronic states, which also tries spin in the main method, and in the others if the gap is narrow. A gap is between the last filled and the first empty level there, a defect's included. The smooth cutoff is centred at 570 eV, or 510 eV in HSE06. The film is a bulk cell with no surfaces, whose plane is held at this strain from the same composition's stress-free polar phase (positive is tensile). It can stretch and shear out of that plane. The polar phase's long axis is a, its polar and spacer layers alternate along b, and its polar axis is c. Space groups are those of the pure oxides. Each phase was tested for a plateau by relaxing its atoms further, towards 0.001 eV/Å, and then its cell if they moved, and any fall of over 0.5 meV per formula unit was kept. The cations are in one fixed quasi-random arrangement. Coordinations are Hoppe's effective ones, with their weighted bond lengths. PET-MAD tried each compensating vacancy or guest anion on each site in turn, separately in each stress-free phase. The search for the tetragonal phase leans against forms in which Hf and Zr lose their eighth bond, and of two searches for a sevenfold phase, one that keeps it whole is preferred to one that half collapses. Each rival phase is clamped to the same plane, in the lowest of the orientations that fit it best. The polar phase has the film's named orientation, and is listed again in its own lowest one, which is the fair match for its rivals. Lattices are in the first one's axes. The orientations that are tried follow the pure phase's shape and symmetry, so with dopants or vacancies an untried one can lie lower. The other methods keep the main one's orientations, which needn't be their lowest, as the functionals differ in how far they favour a denser one. A phase that wasn't found may last in an orientation that fits less well. Two cells' levels are lined up by the mean electrostatic potential at their O atoms. There is no vibrational, surface or interface energy.", "known_errors": ["The checks against measurements give mean differences, for r²SCAN+rVV10 unless another method is named. Our marks were set beforehand. A value's is in brackets, and changes between compositions or stresses have to be within 50% of their size, with 80% going the right way.", "The polar phase's lattice constants, against measured ones of HfO2 with Ce, Y or Zr and of ZrO2: 0.6% off on 16 values (mark 1%). This met our marks.", "The HSE06 gap, against a film of Hf0.5Zr0.5O2: 6% too high on 1 value (mark 10%). This met our marks.", "The tetragonal phase's energy over the monoclinic's at 0 K, against the heats of that change in hot HfO2 and ZrO2: 28% too high on 2 values (mark 30%); the change is 98% off. This missed our marks.", "Whether the dopants with which one lab found a high remanent polarisation (Y, La, Sr, Ba, Nd, Sm and Er) favour polar over monoclinic HfO2, at 6.25%, more than those with a low one (Al, Ga, In, Mg, Co and Ni): 42 of 42 pairs go the right way. This met our marks. The order within either group wasn't tested.", "Which way HfO2's phases move with more Y, Sr, Ba, Mg or Ce, against experiment: 5 of 6 go the right way. This met our marks. The wrong one is Mg's.", "Other dopants weren't checked, nor the effects of vacancies or strain.", "VASP's r²SCAN+rVV10 differs by 6% on 23 energies (of 36 meV per formula unit on average).", "In undoped crystals, on 33 energies (of 47 meV per formula unit on average), the differences from the RPA are 6% for r²SCAN+rVV10, 33% for r²SCAN, 13% for PBEsol, 35% for LDA and 50% for HSE06.", "A doped cell's stress-free phases are searched twice, the second time harder. So a lower form may remain.", "Another quasi-random arrangement of the dopants changed 84 energies between phases by 24% on average, and 28 meV per formula unit at most."], "doubts": ["Some of these results are doubtful; see the notes after them."], "energy_over_the_polar_phase_meV_per_formula_unit": {"monoclinic (P2₁/c)": {"r²SCAN+rVV10": 40.0, "r²SCAN": 21.5, "PBEsol": 31.8, "LDA": 51.9, "HSE06": 9.7, "methods_agree_on_the_sign": "yes"}, "antipolar orthorhombic (Pbca)": {"r²SCAN+rVV10": -11.8, "r²SCAN": -8.8, "PBEsol": -9.6, "LDA": -11.3, "HSE06": -6.5, "methods_agree_on_the_sign": "yes"}, "tetragonal (P4₂/nmc)": {"r²SCAN+rVV10": 28.4, "r²SCAN": 31.7, "PBEsol": 28.9, "LDA": 16.2, "HSE06": 32.3, "methods_agree_on_the_sign": "yes"}, "best-oriented polar": {"r²SCAN+rVV10": 0.0, "r²SCAN": 0.0, "PBEsol": 0.0, "LDA": 0.0, "HSE06": 0.0, "methods_agree_on_the_sign": "too close to tell"}}, "lowest_of_these": {"r²SCAN+rVV10": "antipolar", "r²SCAN": "antipolar", "PBEsol": "antipolar", "LDA": "antipolar", "HSE06": "antipolar"}, "changes": {"from": "Hf0.5Zr0.5O2 with N on 3.12% of the anion sites and compensating vacancies on 1.56% of the O sites, stress-free", "the monoclinic (P2₁/c) phase's energy over that of the polar phase in the film's named orientation, in meV per formula unit": {"r²SCAN+rVV10": 88.9, "r²SCAN": 86.9, "PBEsol": 95.8, "LDA": 104.6, "HSE06": 85.6, "methods_agree_on_the_sign": "yes"}, "the antipolar orthorhombic (Pbca) phase's energy over that of the polar phase in the film's named orientation, in meV per formula unit": {"r²SCAN+rVV10": 1.0, "r²SCAN": 1.1, "PBEsol": 0.9, "LDA": 0.9, "HSE06": 0.8, "methods_agree_on_the_sign": "too close to tell"}, "the tetragonal (P4₂/nmc) phase's energy over that of the polar phase in the film's named orientation, in meV per formula unit": {"r²SCAN+rVV10": -0.7, "r²SCAN": -1.6, "PBEsol": -0.8, "LDA": 0.1, "HSE06": -0.8, "methods_agree_on_the_sign": "too close to tell"}, "the polar phase's gap, in eV": {"r²SCAN+rVV10": -0.01, "r²SCAN": -0.01, "PBEsol": -0.01, "LDA": -0.01, "HSE06": -0.01, "methods_agree_on_the_sign": "too close to tell"}, "the polar phase's last filled and first empty levels, in eV": {"HSE06": [0.0, 0.0]}}, "phases": {"polar orthorhombic (Pca2₁)": {"search": "PET-MAD relaxed 17 starts, of which 17 kept this phase, and r²SCAN+rVV10 refined 1.", "r²SCAN+rVV10": {"a_b_c_A": [5.255, 5.043, 5.081], "angles_deg": [90.0, 89.9, 89.9], "volume_per_cation_site_A3": 33.66, "by_element": {"Hf": {"coordination": 6.7, "bond_A": 2.135, "bader_charge_e": 2.72}, "Zr": {"coordination": 6.6, "bond_A": 2.144, "bader_charge_e": 2.67}, "O": {"coordination": 3.4, "bond_A": 2.139, "bader_charge_e": -1.36}, "N": {"coordination": 3.8, "bond_A": 2.131, "bader_charge_e": -1.71}}, "mean_anion_shifts_from_fluorite_A": {"tetragonal_along_a": 0.341, "polar_along_c": 0.273, "antipolar_along_c": 0.269}, "mean_stress_in_the_plane_GPa": 0.5, "rms_shift_from_the_pure_phase_A": 0.08}, "r²SCAN": {"a_b_c_A": [5.27, 5.054, 5.095], "angles_deg": [90.0, 89.9, 89.9]}, "PBEsol": {"a_b_c_A": [5.247, 5.037, 5.073], "angles_deg": [90.0, 89.9, 89.9]}, "LDA": {"a_b_c_A": [5.202, 5.0, 5.032], "angles_deg": [90.0, 89.9, 89.9]}, "gap_eV": {"r²SCAN+rVV10": 3.67, "r²SCAN": 3.72, "PBEsol": 3.3, "LDA": 3.27, "HSE06": 4.64}, "lowest_sites_found": [{"what": "N", "bonded_sites": ["Hf", "Zr", "Zr", "Zr"], "nearest_vacancy_A": 4.2}, {"what": "N", "bonded_sites": ["Hf", "Hf", "Hf", "Zr"], "nearest_vacancy_A": 2.5}, {"what": "anion vacancy", "bonded_sites": ["Hf", "Zr", "Zr"]}]}, "monoclinic (P2₁/c)": {"search": "PET-MAD relaxed 18 starts, of which 18 kept this phase, and r²SCAN+rVV10 refined 2.", "r²SCAN+rVV10": {"a_b_c_A": [5.081, 5.178, 5.389], "angles_deg": [85.3, 88.4, 90.4], "volume_per_cation_site_A3": 35.31, "by_element": {"Hf": {"coordination": 6.2, "bond_A": 2.119, "bader_charge_e": 2.71}, "Zr": {"coordination": 6.2, "bond_A": 2.132, "bader_charge_e": 2.68}, "O": {"coordination": 3.2, "bond_A": 2.127, "bader_charge_e": -1.36}, "N": {"coordination": 3.7, "bond_A": 2.137, "bader_charge_e": -1.75}}, "mean_stress_in_the_plane_GPa": 3.4}, "r²SCAN": {"a_b_c_A": [5.093, 5.191, 5.412], "angles_deg": [85.2, 88.4, 90.4]}, "PBEsol": {"a_b_c_A": [5.077, 5.174, 5.385], "angles_deg": [85.2, 88.3, 90.3]}, "LDA": {"a_b_c_A": [5.037, 5.136, 5.329], "angles_deg": [85.3, 88.4, 90.2]}, "gap_eV": {"r²SCAN+rVV10": 3.78, "r²SCAN": 3.83, "PBEsol": 3.4, "LDA": 3.36, "HSE06": 4.79}, "last_filled_and_first_empty_levels'_shifts_from_the_polar_phase_eV": {"HSE06": [0.05, 0.2]}, "lowest_sites_found": [{"what": "N", "bonded_sites": ["Hf", "Hf", "Hf", "Zr"], "nearest_vacancy_A": 2.6}, {"what": "anion vacancy", "bonded_sites": ["Hf", "Hf", "Zr"]}, {"what": "N", "bonded_sites": ["Hf", "Hf", "Zr", "Zr"], "nearest_vacancy_A": 4.0}]}, "antipolar orthorhombic (Pbca)": {"search": "PET-MAD relaxed 20 starts, of which 20 kept this phase, and r²SCAN+rVV10 refined 3.", "r²SCAN+rVV10": {"a_b_c_A": [5.24, 5.036, 5.08], "angles_deg": [90.1, 90.1, 90.1], "volume_per_cation_site_A3": 33.52, "by_element": {"Hf": {"coordination": 6.7, "bond_A": 2.135, "bader_charge_e": 2.71}, "Zr": {"coordination": 6.8, "bond_A": 2.151, "bader_charge_e": 2.68}, "O": {"coordination": 3.4, "bond_A": 2.142, "bader_charge_e": -1.36}, "N": {"coordination": 3.8, "bond_A": 2.125, "bader_charge_e": -1.71}}, "mean_stress_in_the_plane_GPa": 1.1}, "r²SCAN": {"a_b_c_A": [5.252, 5.049, 5.094], "angles_deg": [90.1, 90.1, 90.2]}, "PBEsol": {"a_b_c_A": [5.232, 5.031, 5.072], "angles_deg": [90.1, 90.1, 90.1]}, "LDA": {"a_b_c_A": [5.191, 4.993, 5.03], "angles_deg": [90.1, 90.1, 90.1]}, "gap_eV": {"r²SCAN+rVV10": 3.66, "r²SCAN": 3.73, "PBEsol": 3.27, "LDA": 3.23, "HSE06": 4.64}, "last_filled_and_first_empty_levels'_shifts_from_the_polar_phase_eV": {"HSE06": [0.03, 0.03]}, "lowest_sites_found": [{"what": "N", "bonded_sites": ["Hf", "Hf", "Zr", "Zr"], "nearest_vacancy_A": 4.1}, {"what": "N", "bonded_sites": ["Hf", "Hf", "Zr", "Zr"], "nearest_vacancy_A": 2.5}, {"what": "anion vacancy", "bonded_sites": ["Hf", "Hf", "Zr"]}]}, "tetragonal (P4₂/nmc)": {"search": "PET-MAD relaxed 19 starts, of which 19 kept this phase, and r²SCAN+rVV10 refined 2.", "r²SCAN+rVV10": {"a_b_c_A": [5.17, 5.072, 5.083], "angles_deg": [89.6, 90.9, 90.5], "volume_per_cation_site_A3": 33.32, "by_element": {"Hf": {"coordination": 6.6, "bond_A": 2.139, "bader_charge_e": 2.73}, "Zr": {"coordination": 6.7, "bond_A": 2.16, "bader_charge_e": 2.68}, "O": {"coordination": 3.4, "bond_A": 2.149, "bader_charge_e": -1.36}, "N": {"coordination": 3.9, "bond_A": 2.162, "bader_charge_e": -1.76}}, "mean_stress_in_the_plane_GPa": 0.7, "rms_shift_from_the_pure_phase_A": 0.14, "share_of_Hf_and_Zr_with_eight_bonds_of_those_that_vacancies_allow": 0.86}, "r²SCAN": {"a_b_c_A": [5.196, 5.091, 5.109], "angles_deg": [89.4, 90.6, 90.3]}, "PBEsol": {"a_b_c_A": [5.156, 5.066, 5.076], "angles_deg": [89.6, 90.9, 90.6]}, "LDA": {"a_b_c_A": [5.099, 5.025, 5.036], "angles_deg": [89.7, 91.1, 90.8]}, "gap_eV": {"r²SCAN+rVV10": 4.16, "r²SCAN": 4.17, "PBEsol": 3.68, "LDA": 3.62, "HSE06": 5.18}, "last_filled_and_first_empty_levels'_shifts_from_the_polar_phase_eV": {"HSE06": [0.14, 0.67]}, "lowest_sites_found": [{"what": "N", "bonded_sites": ["Hf", "Hf", "Zr", "Zr"], "nearest_vacancy_A": 2.6}, {"what": "anion vacancy", "bonded_sites": ["Hf", "Hf", "Hf", "Zr"]}, {"what": "N", "bonded_sites": ["Hf", "Hf", "Zr", "Zr"], "nearest_vacancy_A": 2.6}]}, "best-oriented polar": {"search": "PET-MAD relaxed 22 starts, of which 22 kept this phase, and r²SCAN+rVV10 refined 3.", "r²SCAN+rVV10": {"a_b_c_A": [5.255, 5.043, 5.081], "angles_deg": [90.0, 89.9, 89.9], "volume_per_cation_site_A3": 33.66, "by_element": {"Hf": {"coordination": 6.7, "bond_A": 2.135, "bader_charge_e": 2.72}, "Zr": {"coordination": 6.6, "bond_A": 2.144, "bader_charge_e": 2.67}, "O": {"coordination": 3.4, "bond_A": 2.139, "bader_charge_e": -1.36}, "N": {"coordination": 3.8, "bond_A": 2.131, "bader_charge_e": -1.71}}, "mean_stress_in_the_plane_GPa": 0.5}, "r²SCAN": {"a_b_c_A": [5.27, 5.054, 5.095], "angles_deg": [90.0, 89.9, 89.9]}, "PBEsol": {"a_b_c_A": [5.247, 5.037, 5.073], "angles_deg": [90.0, 89.9, 89.9]}, "LDA": {"a_b_c_A": [5.202, 5.0, 5.032], "angles_deg": [90.0, 89.9, 89.9]}, "gap_eV": {"r²SCAN+rVV10": 3.67, "r²SCAN": 3.72, "PBEsol": 3.3, "LDA": 3.27, "HSE06": 4.64}, "last_filled_and_first_empty_levels'_shifts_from_the_polar_phase_eV": {"HSE06": [0.0, 0.0]}}, "non-polar orthorhombic (Pbcn)": {"not_found": "It wasn't found without stress, so it wasn't tried as a film."}}, "r²SCAN+rVV10_structure_of_the_polar_phase": {"cell_A": [[10.51, 0.003, -0.001], [0.015, 10.086, -0.001], [0.015, 0.003, 10.162]], "fractional_positions": {"Hf": "0.0187 0.0096 0.0010; 0.0164 0.0093 0.4992; 0.9878 0.2448 0.7509; 0.0149 0.5096 0.4994; 0.9836 0.7411 0.2500; 0.2647 0.2435 0.5007; 0.2682 0.7418 0.4990; 0.4818 0.2448 0.2454; 0.4876 0.2334 0.7465; 0.5143 0.5071 0.0010; 0.5161 0.5065 0.4998; 0.4849 0.7419 0.2504; 0.7498 0.0172 0.7576; 0.7665 0.2449 0.0024; 0.7608 0.2359 0.5078; 0.7646 0.7413 0.9990", "Zr": "0.9832 0.2437 0.2536; 0.0148 0.5091 0.0003; 0.9824 0.7413 0.7494; 0.2333 0.0078 0.2481; 0.2343 0.0080 0.7470; 0.2678 0.2419 0.9963; 0.2345 0.5099 0.2507; 0.2348 0.5077 0.7483; 0.2660 0.7391 0.9999; 0.5170 0.0102 0.9992; 0.5118 0.0202 0.4847; 0.4732 0.7211 0.7631; 0.7362 0.0091 0.2492; 0.7335 0.5085 0.2516; 0.7331 0.5072 0.7504; 0.7633 0.7424 0.4982", "O": "0.1341 0.1439 0.1243; 0.1152 0.1445 0.3763; 0.1335 0.1460 0.6248; 0.1178 0.1442 0.8739; 0.0647 0.4113 0.1832; 0.1813 0.4114 0.4324; 0.0623 0.4123 0.6786; 0.1812 0.4081 0.9304; 0.1329 0.6445 0.1265; 0.1157 0.6468 0.3756; 0.1332 0.6482 0.6244; 0.1118 0.6446 0.8750; 0.0665 0.9082 0.1780; 0.1834 0.9110 0.4314; 0.0668 0.9090 0.6774; 0.1813 0.9091 0.9271; 0.3841 0.1064 0.1230; 0.3642 0.1119 0.3699; 0.3796 0.1046 0.6191; 0.3701 0.1038 0.8699; 0.3154 0.3412 0.1787; 0.4312 0.3416 0.4278; 0.3168 0.3359 0.6810; 0.4378 0.3346 0.9330; 0.3854 0.6062 0.1286; 0.3663 0.6080 0.3752; 0.3785 0.6007 0.6202; 0.3186 0.8404 0.1813; 0.4340 0.8410 0.4289; 0.3331 0.8459 0.6742; 0.4306 0.8446 0.9270; 0.6347 0.1456 0.1255; 0.6156 0.1512 0.3705; 0.6228 0.1480 0.8793; 0.5656 0.4116 0.1828; 0.6834 0.4086 0.4354; 0.5661 0.4061 0.6785; 0.6843 0.4114 0.9332; 0.6336 0.6462 0.1266; 0.6146 0.6420 0.3762; 0.6277 0.6475 0.6275; 0.6189 0.6418 0.8796; 0.5678 0.9101 0.1773; 0.6772 0.9076 0.4265; 0.6759 0.9039 0.9143; 0.8850 0.1064 0.1272; 0.8634 0.1056 0.3805; 0.8908 0.1078 0.6289; 0.8722 0.1108 0.8802; 0.8156 0.3411 0.1803; 0.9301 0.3407 0.4345; 0.8128 0.3345 0.6859; 0.9332 0.3423 0.9297; 0.8829 0.6084 0.1248; 0.8672 0.6068 0.3748; 0.8812 0.6059 0.6248; 0.8642 0.6086 0.8752; 0.8169 0.8415 0.1761; 0.9313 0.8430 0.4271; 0.8061 0.8436 0.6762; 0.9277 0.8467 0.9261", "N": "0.3668 0.6013 0.8759; 0.6284 0.1131 0.6287"}}, "notes_on_the_results": {"doubts": ["The cell that is listed as the monoclinic phase is strongly distorted, and lies 32% of the way to the tetragonal phase.", "Of the Hf and Zr that could have eight bonds in the tetragonal cell, fewer keep them in r²SCAN (61%) than in r²SCAN+rVV10 (86%). So that cell has distorted there, and part of the difference between the functionals is one of structure."]}, "run_times": ["one phase's search with PET-MAD, and its r²SCAN+rVV10 relaxations in our DFT code, 10 runs (95 atoms): 649 to 4,500 s each on 8 vCPUs (AMD EPYC, Intel Xeon).", "tighter r²SCAN+rVV10 relaxations of the phases in our DFT code, 6 runs (95 atoms): 56 to 85 s each on 8 vCPUs (AMD EPYC, AMD EPYC 9755).", "one phase's r²SCAN+rVV10 relaxations in our DFT code as a clamped film, with starts and steps from PET-MAD, 5 runs (95 atoms): 169 to 707 s each on 8 vCPUs (AMD EPYC, AMD EPYC 9755, Intel Xeon).", "r²SCAN+rVV10 single points in our DFT code, with a search for lower electronic states and Bader charges (95 atoms): 2,028 s on 8 vCPUs (AMD EPYC 9755).", "the phases, bands and saddle relaxed again in r²SCAN, in our DFT code, with steps from PET-MAD (95 atoms): 1,703 s on 8 vCPUs (AMD EPYC 9755).", "tighter r²SCAN relaxations of the phases in our DFT code (95 atoms): 401 s on 8 vCPUs (AMD EPYC 9755).", "r²SCAN single points in our DFT code, with a search for lower electronic states (95 atoms): 1,192 s on 8 vCPUs (AMD EPYC 9755).", "the phases, bands and saddle relaxed again in PBEsol, in our DFT code, with steps from PET-MAD (95 atoms): 1,231 s on 8 vCPUs (AMD EPYC 9755).", "tighter PBEsol relaxations of the phases in our DFT code (95 atoms): 197 s on 8 vCPUs (AMD EPYC 9755).", "PBEsol single points in our DFT code, with a search for lower electronic states (95 atoms): 233 s on 8 vCPUs (AMD EPYC 9755).", "the phases, bands and saddle relaxed again in LDA, in our DFT code, with steps from PET-MAD (95 atoms): 1,311 s on 8 vCPUs (AMD EPYC 9755).", "tighter LDA relaxations of the phases in our DFT code (95 atoms): 340 s on 8 vCPUs (AMD EPYC 9755).", "LDA single points in our DFT code, with a search for lower electronic states (95 atoms): 199 s on 8 vCPUs (AMD EPYC 9755).", "HSE06 single points in our DFT code, with a search for lower electronic states (95 atoms): 73 s on one H100."]}